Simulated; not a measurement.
{"formula": "Ni3Sn4", "space_group": "C2/m", "property": "surface energy and work function", "of": {"face": "(1 0 0)", "terminations": ["half a plane of Sn, with Ni at 0.85 Å beneath it as cut", "half a plane of Sn, with Sn at 1.17 Å and Ni at 1.68 Å beneath it as cut"]}, "method": {"name": "r²SCAN on a slab", "program": "dft", "known_error": "In our r²SCAN tests, work functions were 0.2 eV too low on average and up to 0.7 (37 faces of 16 crystals), and five elements' mean surface energies within 21% of measurement; compounds' are untested."}, "notes": ["The slab has no spin, so any moment that Ni would take up at the face is left out.", "The surface stress is rough: in our test on one face of a metal, it went from 0.8 to 1.9 N/m with the mesh and the thickness.", "The cut leaves half of one plane on each side, and a face that ends in a whole plane can have very different values.", "The cut breaks 16.6 Ni–Sn (2.53 to 2.75 Å), 9.5 Sn–Sn (2.95 to 3.28 Å) and 4.7 Ni–Ni (2.75 Å) bonds per nm², for the two new faces together.", "The slab's two sides differ, so its energy and stress are their means, and any pair of numbers is in the order of the terminations.", "The slab is bare and stoichiometric. A learned potential (PET-OMat) chose its cut and starting positions, from which r²SCAN relaxed it, with its middle held. A reconstruction may have been missed, and no other thickness was tried.", "The values leave out spin–orbit coupling.", "The remaining notes are on the crystal's structure and ground state.", "r²SCAN puts grey tin, the reference for Sn, about 0.1 eV per atom too far below white tin, the metal (against the real difference in Mehl et al., arXiv:2010.07168). So a metal's formation energy can be about 0.1 eV too high for each Sn atom, as our fit to measured intermetallics also finds, with a wide scatter. That changes its energy above the hull only where elemental Sn is a competing phase."], "structure": {"cell": {"a": 12.183, "b": 4.059, "c": 5.2, "beta": 105.06}, "sites": [["Ni", "2a", 0, 0, 0], ["Ni", "4i", 0.2154, 0, 0.3364], ["Sn", "4i", 0.1722, 0, 0.8128], ["Sn", "4i", 0.4274, 0, 0.6864]], "relaxed_in": "r²SCAN", "starting_structure": "a measured one from the Crystallography Open Database", "slab": {"atoms": 42, "thickness_A": 17.6, "surface_cell": {"a": 5.2, "b": 8.12, "gamma": 90.0}}}, "values": {"mean_surface_energy_J_per_m2": 1.16, "work_function_eV": [4.43, 4.55], "mean_tensile_surface_stress_averaged_over_directions_N_per_m": 0.7, "outer_atoms_move_out_from_slab_middle_A": [{"Sn": -0.09}, {"Sn": -0.09}]}, "ground_state": {"method": "r²SCAN", "program": "dft", "energy_above_hull_meV_per_atom": 7, "magnetic_order": "none"}, "notes_on_the_results": {"notes": ["Another cut of this face gives 1.13 J/m², as the mean of its two sides.", "Another cut of this face gives 1.15 J/m²."]}, "run_times": {"this_property": ["The learned potential PET-OMat, first guess at the structure, which DFT may not use (7 atoms): 9 s on 4 vCPUs (AMD EPYC).", "The learned potential PET-OMat, screening and relaxations of candidate slabs, 3 runs (at most 112 atoms): from 28 s (1 face) to 3.0 min (16 faces) on 16 vCPUs, summing to 4.0 min.", "r²SCAN relaxation in a fixed cell, 5 runs (cell with vacuum): from 1.9 min (21 atoms, 63 k-points, 5 steps) to 27 min (42 atoms, 35 k-points, 5 steps) on 16 vCPUs, summing to 60 min.", "r²SCAN single point, 9 runs: from 28 s (7 atoms, 2,548 k-points) to 13 min (42 atoms, 77 k-points, cell with vacuum) on 16 vCPUs, summing to 25 min.", "Together these used 24 vCPU-hours.", "These runs were for 5 cuts of its faces together."]}}